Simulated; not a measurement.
{"reaction": "[Hf(OH)₄(H₂O)₂] + C₆H₉N₃O₂ ⇌ [Hf(C₆H₈N₃O₂)(OH)₃(H₂O)] + 2 H₂O", "what": "Exchange of hydroxide, oxide or water for C₆H₉N₃O₂, to give Hf(IV) with 1 × L-histidinate, at a net charge of 0", "ligand": {"name": "L-histidinate", "as_a_neutral_molecule": "C₆H₉N₃O₂", "SMILES_without_its_movable_protons,_and_with_its_donors_numbered": "[NH2:1][C@@H](Cc1c[n-:5]c[n:4]1)C([O-:2])=[O:3]"}, "about": "An equilibrium in water at 25 °C and infinite dilution, of the sort that decides what wet etches, cleans and polishes dissolve and keep in solution. A complex here has one central atom, and is given in its lowest form found, with whatever number of bound waters that has. Ions and ligands are crossed to fill series, so many of these species would really precipitate, polymerise or react further, or form too slowly to be seen, and none of that is considered.", "series": ["Exchange of hydroxide, oxide or water for C₆H₉N₃O₂, to give M(IV) with 1 × L-histidinate, at a net charge of 0", "Exchange of hydroxide, oxide or water for L, with a charge of 0, to give Hf(IV) with 1 × L, at a net charge of 0", "Exchange of hydroxide, oxide or water for C₆H₉N₃O₂, to give Hf(IV) with n × L-histidinate, at a net charge of 0", "Exchange of hydroxide, oxide or water for C₆H₉N₃O₂, to give Hf(IV) with 1 × L-histidinate, at a net charge of q"], "method": {"solvent": "There are two models of the water, both inside a continuum. The fuller one gives each solute 12 explicit outer waters, beyond any that are bound to its centre. The other has no outer waters. The continuum has no hydrogen bonds, and hydrates small or highly charged ions too weakly, so without outer waters a reaction that neutralises charge is often too favourable by many powers of ten.", "structures": "The learned potential OrbMol-v2, with a cheap continuum and corrections from DFT, searched the number of bound waters, the donors, the protons' places, the shape and the conformation. The lowest forms were then relaxed in B3LYP-D4 by PySCF, in C-PCM water with SMD's radii, with def2-SVP on H to F, def2-TZVP on heavier atoms (less the main groups' f functions), and diffuse functions on N, chalcogens and halogens. They were ranked by their free energy in ωB97M-V, the main method, less 8 kJ/mol for each bound water, which is our estimate of its gain from outer waters. The lowest was given outer waters, as were any close second and any likely form with one or two more bound waters, which may last only among outer ones. The lowest of those was then taken, by that method and the potential's vibrations, or by DFT's own where those were in doubt. It's used in every method. The model with no outer waters uses the form from which that cluster was begun, which needn't be its own lowest. Except under its clusters, a species is described below as it is with no outer waters.", "outer_waters": "The learned potential searched about 250 arrangements of the outer waters on that form, and B3LYP-D4 relaxed the whole of the likeliest cluster in which the solute keeps its protons and ligands. Its vibrations are from one-sided differences of DFT's forces, less the potential's estimate of their anharmonic error. A solute X has the chemical potential of X(H₂O)₁₂, less that of (H₂O)₁₂ at a twelfth of the liquid's concentration. One minimum so stands for the liquid's many arrangements. Bound waters may come off as it relaxes, which leaves more than 12 outer ones, and those further ones are subtracted at water's own chemical potential. The solute's conformation isn't searched again among the waters, so it may keep an inner hydrogen bond that they would really open. A free ligand, or an ion with only water's ligands, usually has the mean of two or three independent searches. Any CCSD(T) value with outer waters is ωB97M-V's, plus what CCSD(T) changes in the reaction without them, in which each proton is for this counted as H₃O⁺ less H₂O. There is none if a species has another form among the waters.", "free_energies": "All methods share the terms for nuclear motion: a rigid rotor with B3LYP-D4's unscaled harmonic vibrations, from differences of its forces, with Grimme's free-rotor entropy for modes under about 100 cm⁻¹. Small imaginary wavenumbers, which waters' nearly free turns often give, count as real. The terms include the spin's multiplicity and the symmetry number, which for a complex and its clusters is that of its donors on the nearest ideal polyhedron, halved if it's chiral and its ligand isn't. A linear complex has the whole molecule's, if that is larger. Other forms, conformers and orbital degeneracy aren't counted. Solutes are at 1 mol/L, and water is the pure liquid.", "stand_ins": "So it searched again, with a closed-shell element standing in for the centre, for the outer waters of [Hf(OH)₄(H₂O)₂], and for the outer waters of [Hf(C₆H₈N₃O₂)(OH)₃(H₂O)]. DFT relaxed both results with the real element, and the second was taken if it was clearly lower or a new form.", "energies": "Final energies are single points by PySCF, in the def2-TZVPD basis with density fitting, in SMD's continuum of water at 25 °C, with SMD18's radii for Br and I and at least 2 Å for each metal. Elements past Kr have def2's scalar-relativistic core potentials, and there is no other relativity, no spin–orbit coupling and no counterpoise correction. The second continuum is C-PCM, with 1.2 times the van der Waals radii (1.32 Å for H, and at least 2.4 Å for metals) and no surface tensions. The values in a vacuum are on the same structures. There most ions with two or more negative charges don't bind their last electrons, which only the basis holds in.", "water": "With outer waters, a water molecule's chemical potential is the step from (H₂O)₁₂ to (H₂O)₁₃, by the means of about 16 searches of each. Without them, it's that of one molecule in the continuum, at 55.34 mol/L.", "properties": "Charges, spins and Wiberg's bond orders are of ωB97M-V's orbitals in SMD, in intrinsic atomic orbitals that are built on the free atoms' Hartree–Fock orbitals. The frontier levels are that calculation's too, where the lowest empty one is often a diffuse state, and the dipole is about the centre of mass.", "tests": "Of 464 species that were searched again with twice the starts, 13 came out over 14 kJ/mol lower with outer waters, which is 2.5 powers of ten in a constant, and 13 as much higher. The largest fall was 25 kJ/mol. Of 925 searches of outer waters on ions that had several, 1 ended over 25 kJ/mol above their middle one, or the lower of two. Such a stray is left out, but wouldn't be noticed in a complex with a ligand, which nearly always has only one. In 189 reactions with no outer waters, ωB97M-V/def2-QZVPPD was 2.9 kJ/mol from the main method on average (4.2% of their free energies' mean size). In 189 reactions with no outer waters, ωB97M-V by Psi4 was 0.9 kJ/mol from the main method on average (1.3% of their free energies' mean size).", "runs": "The runs below include those on rival forms, whose warnings needn't apply to the forms that are used."}, "results": [{"model": "with 12 outer waters", "equation": "[Hf(OH)₄(H₂O)₂] + C₆H₉N₃O₂ ⇌ [Hf(C₆H₈N₃O₂)(OH)₃(H₂O)] + 2 H₂O", "known_error": "We found too few measured constants of this sort to check it. As a rough guide, this is the check of our binding constants. Against 553 binding constants that were measured, or follow from measured constants, ωB97M-V's values with 12 outer waters were 2.5 powers of ten off on average (50% of their mean size), with a mean error of +1.8.", "scatter": "Independent searches of one solute's outer waters scatter by about 6 kJ/mol, which here is a standard deviation of about 1.3 in the value.", "log₁₀ K of exchange": {"ωB97M-V": 3.2, "PBE0-D3(BJ)": 2.6, "r²SCAN-D4": 1.9}, "agreement": "The 3 methods agree in sign, and span 1.3, or 41% of ωB97M-V's value. They share the structures and the model of the water, whose errors aren't in that spread."}, {"model": "with no outer waters", "equation": "[Hf(OH)₄(H₂O)₂] + C₆H₉N₃O₂ ⇌ [Hf(C₆H₈N₃O₂)(OH)₃(H₂O)] + 2 H₂O", "known_error": "We found too few measured constants of this sort to check it. As a rough guide, this is the check of our binding constants. Against 553 binding constants that were measured, or follow from measured constants, ωB97M-V's values with no outer waters were 9.3 powers of ten off on average (185% of their mean size), with a mean error of +9.3.", "log₁₀ K of exchange": {"ωB97M-V": 7.7, "PBE0-D3(BJ)": 6.7, "r²SCAN-D4": 5.7, "LC-ωPBE-D3(BJ)": 8.3}, "agreement": "The 4 methods agree in sign, and span 2.6, or 34% of ωB97M-V's value. They share the structures and the model of the water, whose errors aren't in that spread.", "in_another_continuum": {"ωB97M-V in C-PCM": 10.2}}], "free_energy's_parts_kJ_per_mol": {"ωB97M-V energy in a vacuum": -185.8, "ωB97M-V SMD solvation": 132.5, "B3LYP-D4 nuclear motion, with spin and symmetry": 9.3, "total with no outer waters": -44.0, "ωB97M-V change to the model with outer waters": 25.9, "total with 12 outer waters": -18.1}, "species": [{"species": "[Hf(OH)₄(H₂O)₂]", "spin": "singlet", "coordination_number": 6, "shape": "distorted octahedral", "opposite_each_other": ["H₂O and OH", "H₂O and OH", "OH and OH"], "bonds_to_the_centre": [{"donor": "OH", "B3LYP-D4_lengths_Å": [2.021, 2.024, 2.038, 2.04], "ωB97M-V_bond_orders": [0.82, 0.81, 0.76, 0.76]}, {"donor": "H₂O", "B3LYP-D4_lengths_Å": [2.356, 2.368], "ωB97M-V_bond_orders": [0.29, 0.28]}], "ωB97M-V_charges_e": {"Hf": 1.69, "H₂O, on average": 0.17, "OH, on average": -0.51}, "most_positive_proton": {"on": "O", "ωB97M-V_charge_e": 0.435, "B3LYP-D4_bond_length_Å": 0.971}, "ωB97M-V_levels_eV": {"highest filled": -10.552, "lowest empty": 0.599}, "ωB97M-V_dipole_D": 15.72, "ωB97M-V_SMD_solvation_energy_kJ_per_mol": -217.2, "B3LYP-D4_zero_point_energy_kJ_per_mol": 253.5, "symmetry_number": 2, "searched": {"relaxations by the learned potential": 264, "constitutions ranked by DFT": 9, "forms that DFT began to relax": 6}, "other_forms": [{"form": "[Hf(OH)₄(H₂O)]", "spin": "singlet", "shape": "trigonal bipyramidal", "donors": {"OH": 4, "H₂O": 1}, "free_energy_above_it_with_no_outer_waters_kJ_per_mol": {"ωB97M-V": 10.7, "PBE0-D3(BJ)": 4.7, "r²SCAN-D4": 11.2, "LC-ωPBE-D3(BJ)": 7.1}}], "its_clusters_with_outer_waters": [{"hydrogen_bonds_given_to_the_outer_waters": 7, "hydrogen_bonds_taken_from_them": 5, "ωB97M-V_charge_on_them_e": 0.03, "B3LYP-D4_bonds_to_the_centre_Å": {"OH": [1.998, 2.036, 2.067, 2.097], "H₂O": [2.283, 2.369]}, "ωB97M-V_chemical_potential_less_that_with_no_outer_waters_kJ_per_mol": -18.2}, {"hydrogen_bonds_given_to_the_outer_waters": 8, "hydrogen_bonds_taken_from_them": 5, "ωB97M-V_charge_on_them_e": 0.0, "B3LYP-D4_bonds_to_the_centre_Å": {"OH": [2.013, 2.021, 2.071, 2.114], "H₂O": [2.293, 2.334]}, "ωB97M-V_chemical_potential_less_that_with_no_outer_waters_kJ_per_mol": -17.4}, {"hydrogen_bonds_given_to_the_outer_waters": 6, "hydrogen_bonds_taken_from_them": 4, "ωB97M-V_charge_on_them_e": 0.13, "B3LYP-D4_bonds_to_the_centre_Å": {"OH": [2.0, 2.057, 2.061, 2.087], "H₂O": [2.28, 2.326]}, "ωB97M-V_chemical_potential_less_that_with_no_outer_waters_kJ_per_mol": -18.5}]}, {"species": "C₆H₉N₃O₂", "spin": "singlet", "the_ligands'_movable_protons_are_on": {"amine N": 1, "ring N (like atom 5)": 1}, "most_positive_proton": {"on": "N", "ωB97M-V_charge_e": 0.378, "B3LYP-D4_bond_length_Å": 1.027}, "ωB97M-V_most_negative_donor's_charge_e": -0.76, "ωB97M-V_levels_eV": {"highest filled": -8.819, "lowest empty": 1.035}, "ωB97M-V_dipole_D": 13.22, "ωB97M-V_SMD_solvation_energy_kJ_per_mol": -175.1, "B3LYP-D4_zero_point_energy_kJ_per_mol": 424.7, "symmetry_number": 1, "searched": {"relaxations by the learned potential": 440, "constitutions ranked by DFT": 13, "forms that DFT began to relax": 18}, "its_clusters_with_outer_waters": [{"hydrogen_bonds_given_to_the_outer_waters": 4, "hydrogen_bonds_taken_from_them": 5, "ωB97M-V_charge_on_them_e": -0.18, "ωB97M-V_chemical_potential_less_that_with_no_outer_waters_kJ_per_mol": -16.1}, {"hydrogen_bonds_given_to_the_outer_waters": 3, "hydrogen_bonds_taken_from_them": 5, "ωB97M-V_charge_on_them_e": -0.18, "ωB97M-V_chemical_potential_less_that_with_no_outer_waters_kJ_per_mol": -4.8}, {"hydrogen_bonds_given_to_the_outer_waters": 3, "hydrogen_bonds_taken_from_them": 5, "ωB97M-V_charge_on_them_e": -0.2, "ωB97M-V_chemical_potential_less_that_with_no_outer_waters_kJ_per_mol": -10.7}]}, {"species": "[Hf(C₆H₈N₃O₂)(OH)₃(H₂O)]", "spin": "singlet", "coordination_number": 7, "shape": "capped octahedral", "opposite_each_other": ["OH and ring N (like atom 4) of C₆H₈N₃O₂"], "bonds_to_the_centre": [{"donor": "carboxyl O of C₆H₈N₃O₂", "B3LYP-D4_lengths_Å": [2.223], "ωB97M-V_bond_orders": [0.42]}, {"donor": "amine N of C₆H₈N₃O₂", "B3LYP-D4_lengths_Å": [2.388], "ωB97M-V_bond_orders": [0.34]}, {"donor": "ring N (like atom 4) of C₆H₈N₃O₂", "B3LYP-D4_lengths_Å": [2.393], "ωB97M-V_bond_orders": [0.34]}, {"donor": "OH", "B3LYP-D4_lengths_Å": [2.045, 2.053, 2.054], "ωB97M-V_bond_orders": [0.78, 0.75, 0.75]}, {"donor": "H₂O", "B3LYP-D4_lengths_Å": [2.393], "ωB97M-V_bond_orders": [0.28]}], "ωB97M-V_charges_e": {"Hf": 1.66, "C₆H₈N₃O₂": -0.27, "OH, on average": -0.52, "H₂O": 0.16}, "the_ligands'_movable_protons_are_on": {"ring N (like atom 5)": 1}, "most_positive_proton": {"on": "O", "ωB97M-V_charge_e": 0.427, "B3LYP-D4_bond_length_Å": 0.972}, "ωB97M-V_levels_eV": {"highest filled": -8.924, "lowest empty": 0.743}, "ωB97M-V_dipole_D": 15.34, "ωB97M-V_SMD_solvation_energy_kJ_per_mol": -198.1, "B3LYP-D4_zero_point_energy_kJ_per_mol": 563.5, "symmetry_number": 1, "searched": {"relaxations by the learned potential": 264, "constitutions ranked by DFT": 32, "forms that DFT began to relax": 9}, "other_forms": [{"form": "[Hf(C₆H₈N₃O₂)(OH)₃]", "spin": "singlet", "shape": "octahedral", "donors": {"amine N of C₆H₈N₃O₂": 1, "ring N (like atom 4) of C₆H₈N₃O₂": 1, "carboxyl O of C₆H₈N₃O₂": 1, "OH": 3}, "the_ligands'_movable_protons_are_on": {"ring N (like atom 5)": 1}, "free_energy_above_it_with_no_outer_waters_kJ_per_mol": {"ωB97M-V": -18.7, "PBE0-D3(BJ)": -24.8, "r²SCAN-D4": -17.5, "LC-ωPBE-D3(BJ)": -25.3}}], "B3LYP-D4_harmonic_wavenumbers_cm⁻¹": "50 58 69 82 115 136 141 146 163 167 189 195 203 222 228 248 260 274 299 322 328 343 353 424 432 460 478 482 537 539 575 582 613 616 630 648 669 680 697 721 796 832 859 897 927 950 999 1030 1075 1086 1110 1161 1166 1227 1233 1296 1330 1343 1367 1381 1410 1432 1488 1534 1556 1600 1616 1650 3039 3091 3112 3284 3288 3477 3543 3600 3736 3812 3829 3834 3837", "B3LYP-D4_atoms_Å": "Hf 0.000 0.000 0.000; N -2.305 -0.333 0.525; C -2.898 0.849 1.181; C -2.701 0.771 2.699; C -1.270 0.765 3.157; C -0.802 1.014 4.426; N 0.562 0.841 4.369; C 0.895 0.510 3.108; N -0.190 0.455 2.342; C -2.239 2.111 0.606; O -1.093 1.934 0.052; O -2.800 3.209 0.723; H -2.764 -0.495 -0.375; H -2.483 -1.173 1.081; H -3.978 0.910 0.985; H -3.229 1.613 3.169; H -3.208 -0.144 3.050; H -1.317 1.289 5.342; H 1.916 0.329 2.783; O -0.672 -0.094 -1.929; O 1.645 1.220 0.150; O 1.797 -1.042 -1.189; O 0.183 -1.929 0.678; H 1.216 0.953 5.142; H -1.471 0.384 -2.190; H 1.532 2.080 0.577; H 2.605 -0.519 -1.056; H 1.970 -1.904 -0.775; H -0.355 -2.244 1.416", "forms_compared_with_outer_waters": {"about": "Each is from its own search, and as DFT left it. Their free energies are by ωB97M-V and the learned potential's vibrations, and are unsure by about 10 kJ/mol. ", "forms": [{"form": "[Hf(C₆H₈N₃O₂)(OH)₃(H₂O)]", "spin": "singlet", "shape": "capped octahedral", "donors": {"amine N of C₆H₈N₃O₂": 1, "ring N (like atom 4) of C₆H₈N₃O₂": 1, "carboxyl O of C₆H₈N₃O₂": 1, "OH": 3, "H₂O": 1}, "the_ligands'_movable_protons_are_on": {"ring N (like atom 5)": 1}, "free_energy_kJ_per_mol": 0}, {"form": "[Hf(C₆H₈N₃O₂)(OH)₃]", "spin": "singlet", "shape": "octahedral", "donors": {"amine N of C₆H₈N₃O₂": 1, "ring N (like atom 4) of C₆H₈N₃O₂": 1, "carboxyl O of C₆H₈N₃O₂": 1, "OH": 3}, "the_ligands'_movable_protons_are_on": {"ring N (like atom 5)": 1}, "free_energy_kJ_per_mol": 13}]}, "its_clusters_with_outer_waters": [{"hydrogen_bonds_given_to_the_outer_waters": 4, "hydrogen_bonds_taken_from_them": 7, "ωB97M-V_charge_on_them_e": -0.24, "B3LYP-D4_bonds_to_the_centre_Å": {"carboxyl O of C₆H₈N₃O₂": [2.225], "ring N (like atom 4) of C₆H₈N₃O₂": [2.371], "amine N of C₆H₈N₃O₂": [2.371], "OH": [2.053, 2.067, 2.076], "H₂O": [2.338]}, "ωB97M-V_chemical_potential_less_that_with_no_outer_waters_kJ_per_mol": -20.7}], "the_first_cluster's_B3LYP-D4_atoms_Å": "Hf 0.000 0.000 0.000; N -2.370 0.033 0.041; C -2.904 1.351 0.434; C -3.039 1.442 1.959; C -1.779 1.177 2.735; C -1.564 1.405 4.076; N -0.304 0.928 4.353; C 0.216 0.441 3.217; N -0.644 0.575 2.208; C -1.967 2.438 -0.099; O -0.739 2.085 -0.238; O -2.400 3.573 -0.347; H -2.722 -0.223 -0.888; H -2.738 -0.690 0.665; H -3.899 1.519 -0.003; H -3.435 2.434 2.224; H -3.811 0.712 2.258; H -2.199 1.853 4.835; H 1.209 0.009 3.153; O -0.241 0.003 -2.039; O 1.726 1.000 0.541; O 1.721 -1.330 -0.858; O -0.313 -1.924 0.714; H 0.209 0.943 5.253; H -0.976 0.463 -2.500; H 1.613 1.886 0.914; H 2.435 -0.829 -1.283; H 2.137 -1.890 -0.156; H -0.970 -2.060 1.411; O -2.222 1.071 -3.668; H -1.733 0.769 -4.467; H -2.060 2.040 -3.573; O 1.926 1.133 -3.217; H 1.148 0.665 -2.810; H 1.790 1.055 -4.173; O 0.033 -2.027 -3.700; H 0.015 -1.274 -3.037; H 0.963 -2.293 -3.763; O 2.242 -2.727 1.422; H 1.276 -2.528 1.382; H 2.648 -1.931 1.833; O 1.558 0.868 6.463; H 1.568 0.065 7.005; H 2.328 0.775 5.848; O -1.557 -3.115 -1.589; H -1.123 -2.738 -0.790; H -0.930 -2.932 -2.319; O 0.858 3.470 -2.098; H 1.310 2.721 -2.549; H 0.373 3.040 -1.360; O 3.670 0.708 4.714; H 4.083 1.581 4.621; H 3.547 0.385 3.787; O -1.699 3.756 -3.178; H -2.107 3.848 -2.296; H -0.738 3.711 -2.957; O -0.837 -0.268 -5.680; H -0.461 -0.941 -5.063; H -0.068 0.158 -6.086; O 3.415 -0.278 2.156; H 2.826 0.232 1.522; H 4.293 -0.287 1.746; O -3.494 -1.237 -2.549; H -2.798 -1.870 -2.267; H -3.028 -0.490 -2.975"}], "run_times": ["a search by a learned potential (OrbMol-v2, with a cheap continuum), with single points by B3LYP-D4 in C-PCM water in PySCF, 2 runs (3 to 18 atoms): 18 to 164 s each on 8 vCPUs (AMD EPYC).", "relaxation of the likeliest forms by B3LYP-D4 in C-PCM water, in PySCF, 3 runs (18 to 20 atoms): 314 to 511 s each on 8 vCPUs (AMD EPYC).", "a search by a learned potential (OrbMol-v2, with a cheap continuum), with single points and forces by B3LYP-D4 in C-PCM water in PySCF (21 atoms): 214 s on 8 vCPUs (AMD EPYC).", "relaxation of the likeliest forms by B3LYP-D4 in C-PCM water, in PySCF (3 atoms): 17 s on 4 vCPUs (AMD EPYC).", "vibrations by B3LYP-D4 in C-PCM water, in PySCF, 2 runs (3 to 12 atoms): 5 to 464 s each on 4 vCPUs (AMD EPYC).", "def2-TZVPD single points in PySCF, in four functionals in SMD water, and in ωB97M-V also in C-PCM and a vacuum, 7 runs (3 to 20 atoms): 11 to 451 s each on 4 vCPUs (AMD EPYC, Intel Xeon).", "vibrations by B3LYP-D4 in C-PCM water, in PySCF, 4 runs (15 to 29 atoms): 211 to 1,627 s each on 16 vCPUs (AMD EPYC, Intel Xeon).", "a search for forms with more bound waters by a learned potential (OrbMol-v2, with a cheap continuum), with single points by B3LYP-D4 in C-PCM water in PySCF, 2 runs (21 to 32 atoms): 96 to 104 s each on 8 vCPUs (AMD EPYC, Intel Xeon).", "a search of outer waters by a learned potential (OrbMol-v2, with a cheap continuum), 8 runs (51 to 65 atoms): 575 to 1,660 s each on 32 vCPUs (AMD EPYC, Intel Xeon).", "relaxation with outer waters by B3LYP-D4 in C-PCM water, in PySCF, 9 runs (51 to 56 atoms): 637 to 1,146 s each on 16 vCPUs (AMD EPYC, Intel Xeon).", "a search of outer waters by a learned potential (OrbMol-v2, with a cheap continuum), with a closed-shell stand-in for the centre, 5 runs (51 to 65 atoms): 645 to 1,647 s each on 32 vCPUs (AMD EPYC, Intel Xeon).", "vibrations with outer waters by B3LYP-D4 in C-PCM water, in PySCF, 16 runs (51 to 65 atoms): 1,506 to 3,808 s each on 32 vCPUs (AMD EPYC, Intel Xeon).", "def2-TZVPD single points in PySCF, in three functionals in SMD water, 3 runs (51 atoms): 943 to 1,152 s each on 16 vCPUs (AMD EPYC, Intel Xeon).", "a search by a learned potential (OrbMol-v2, with a cheap continuum), with single points by B3LYP-D4 in C-PCM water in PySCF (20 atoms): 245 s on 16 vCPUs (AMD EPYC).", "a search by a learned potential (OrbMol-v2, with a cheap continuum), with single points and forces by B3LYP-D4 in C-PCM water in PySCF, 2 runs (20 to 38 atoms): 313 to 1,235 s each on 16 vCPUs (AMD EPYC).", "def2-TZVPD single points in PySCF, in three functionals in SMD water, 5 runs (56 to 65 atoms): 729 to 1,638 s each on 32 vCPUs (AMD EPYC).", "relaxation of the likeliest forms by B3LYP-D4 in C-PCM water, in PySCF (32 atoms): 951 s on 16 vCPUs (AMD EPYC).", "def2-TZVPD single points in PySCF, in four functionals in SMD water, and in ωB97M-V also in C-PCM and a vacuum, 4 runs (26 to 29 atoms): 667 to 969 s each on 8 vCPUs (AMD EPYC).", "relaxation with outer waters by B3LYP-D4 in C-PCM water, in PySCF, 4 runs (62 to 65 atoms): 916 to 1,211 s each on 32 vCPUs (AMD EPYC, Intel Xeon)."]}